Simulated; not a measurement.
{"formula": "C36H44", "space_group": "P-1", "property": "band gap under pressure", "method": {"name": "r²SCAN+rVV10, from cells of slightly less and more volume with the shape and atoms relaxed, at 0 K", "program": "dft", "known_error": "In our tests of r²SCAN on nine mostly stiff crystals without moments, the gap's dE/d ln V was on average 1.0 eV from the measured one and its dE/dP 7 meV per GPa, though a soft crystal's error per GPa can be many times that."}, "notes": ["Its molecules, chains or layers are only weakly bound to one another, so the modulus, and any slope per GPa, is rough.", "The remaining notes are on the crystal's structure and ground state.", "In a crystal of molecules, the gap in r²SCAN+rVV10 was typically 35 to 45% narrower than by G₀W₀ in our tests."], "caution": "Some of these results are doubtful; see the notes after them.", "values": {"gap_slope_with_pressure_meV_per_GPa": -112, "gap_slope_with_log_volume_eV": 1.5, "least_direct_gap_slope_with_log_volume_eV": 0.92, "hydrostatic_bulk_modulus_GPa": 13.4}, "structure": {"cell": {"a": 8.208, "b": 8.773, "c": 9.025, "alpha": 87.66, "beta": 79.12, "gamma": 86.61}, "sites": [["C", "2i", 0.0013, 0.2757, 0.0579], ["C", "2i", 0.0161, 0.1655, 0.8149], ["C", "2i", 0.0615, 0.9168, 0.2947], ["C", "2i", 0.0714, 0.8085, 0.0358], ["C", "2i", 0.0972, 0.6999, 0.4879], ["C", "2i", 0.1592, 0.3356, 0.0128], ["C", "2i", 0.1717, 0.2218, 0.7692], ["C", "2i", 0.182, 0.8108, 0.3677], ["C", "2i", 0.2225, 0.5853, 0.5406], ["C", "2i", 0.2297, 0.4233, 0.1132], ["C", "2i", 0.2393, 0.8735, 0.9835], ["C", "2i", 0.2483, 0.3063, 0.8635], ["C", "2i", 0.3272, 0.8327, 0.8255], ["C", "2i", 0.3844, 0.4727, 0.0603], ["C", "2i", 0.41, 0.3621, 0.8109], ["C", "2i", 0.4072, 0.1655, 0.3663], ["C", "2i", 0.4744, 0.4419, 0.9102], ["C", "2i", 0.5006, 0.8936, 0.7846], ["H", "2i", 0.0044, 0.6397, 0.4436], ["H", "2i", 0.0364, 0.0365, 0.6165], ["H", "2i", 0.0286, 0.7645, 0.5836], ["H", "2i", 0.0646, 0.7012, 0.8288], ["H", "2i", 0.1274, 1.0138, 0.2375], ["H", "2i", 0.1667, 0.5145, 0.637], ["H", "2i", 0.1588, 0.4464, 0.2251], ["H", "2i", 0.2256, 0.9983, 0.9915], ["H", "2i", 0.239, 0.2003, 0.6556], ["H", "2i", 0.2638, 0.8793, 0.418], ["H", "2i", 0.2531, 0.8763, 0.7421], ["H", "2i", 0.2629, 0.7455, 0.2793], ["H", "2i", 0.2779, 0.5086, 0.4499], ["H", "2i", 0.2793, 0.1304, 0.3934], ["H", "2i", 0.3211, 0.8359, 0.0624], ["H", "2i", 0.3235, 0.6432, 0.5741], ["H", "2i", 0.3379, 0.7082, 0.8169], ["H", "2i", 0.4026, 0.2904, 0.3645], ["H", "2i", 0.4292, 0.1418, 0.1268], ["H", "2i", 0.4731, 0.3397, 0.6964], ["H", "2i", 0.4699, 0.1249, 0.4585], ["H", "2i", 0.492, 0.0189, 0.7819]], "relaxed_in": "r²SCAN+rVV10", "starting_structure": "a measured one from the Crystallography Open Database"}, "ground_state": {"method": "r²SCAN+rVV10", "program": "dft", "energy_above_hull_meV_per_atom": 100, "band_gap_eV": 2.46, "magnetic_order": "none"}, "notes_on_the_results": {"notes": ["With 2% less and more volume (steps of 0.02 in ln V), and the shape and atoms relaxed, the pressure changes by +0.29 and −0.24 GPa, which is a bulk modulus of 13.4 GPa. Each 1% of volume changes a by 0.24%, b by 0.40% and c by 0.34%, and the angles too.", "The r²SCAN+rVV10 gap changes by −31 meV when squeezed and by +29 meV when stretched, so dE/d ln V is 1.50 eV and dE/dP is −111.9 meV per GPa.", "The least direct gap changes by −19 meV when squeezed and by +18 meV when stretched, so its dE/d ln V is 0.92 eV and its dE/dP is −68.6 meV per GPa.", "A slope of under 1 eV in the volume is within the method's error, so even its sign is unsure."]}, "run_times": {"this_property": ["r²SCAN+rVV10 relaxation in a fixed cell, 11 runs (80 atoms, 72 k-points): from 33 s (1 step) to 3.3 min (8 steps) on 16 vCPUs (Intel Xeon), summing to 22 min.", "r²SCAN+rVV10 single point with band energies, 3 runs (80 atoms, bands at 57 k-points): from 24 s (16 k-points) to 41 s (3×3×3 k-mesh) on 16 vCPUs (Intel Xeon), summing to 98 s.", "Together these used 6.2 vCPU-hours."]}}